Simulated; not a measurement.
{"formula": "CaCu9Al4", "space_group": "I4/mcm", "property": "Bader charges", "method": {"name": "r²SCAN, with Bader's analysis of the density", "program": "our DFT code", "known_error": "In our tests on over 100 crystals, our DFT code's and VASP's mean charges of an element differed by 0.01 e in the median, and by about 0.3 e at most, in perchlorates, where our DFT code's match a calculation with all the electrons."}, "notes": ["Sites are numbered by element in the order of the structure's list, and are given only where an element's atoms differ by 0.05 e or more.", "A Bader charge is not an oxidation state: in a salt it's usually smaller, and in an alloy it also counts how the atoms share the space.", "Our own script averages the atoms' charges, and gives any maximum of the density on a bond between two like atoms of a non-metal or metalloid to those atoms.", "Electrons between the atoms, as in an electride, count as an atom's unless the density has a maximum there."], "values": {"mean_charges_e": {"Ca": 1.44, "Cu": -0.81, "Al": 1.46}, "charges_of_unlike_sites_e": {"Cu1": -0.69, "Cu2": -0.75, "Cu3": -0.9}, "mean_basin_volumes_Å3": {"Ca": 14.2, "Cu": 16.4, "Al": 9.0}}, "structure": {"cell": {"a": 8.239, "c": 11.641}, "sites": [["Ca", "4a", 0, 0, 0.25], ["Cu", "4d", 0, 0.5, 0], ["Cu", "16k", 0.06, 0.2038, 0], ["Cu", "16l", 0.1143, 0.6143, 0.3219], ["Al", "16l", 0.1819, 0.6819, 0.121]], "relaxed_in": "r²SCAN", "starting_structure": "a calculated one from the Alexandria database"}, "ground_state": {"method": "r²SCAN", "program": "our DFT code", "energy_above_hull_meV_per_atom": 1, "magnetic_order": "none"}, "run_times": {"this_property": ["Our DFT code, r²SCAN single point with Bader charges (28 atoms, 6×6×6 k-mesh): 32 s on 16 vCPUs (Intel Xeon)."]}}